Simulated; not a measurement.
{"formula": "V7Ru", "space_group": "Im-3m", "property": "magnetic ground state among collinear orders", "method": {"name": "r²SCAN", "program": "dft", "known_error": "On metals of V to Ni other than oxides and halides in our tests, it told rightly whether a magnet has a net moment or is an antiferromagnet in 82 of 96, made strong magnets' net moments 14% too large on average, and gave moments to 13 of 22 that have no magnetic order. Its competing phases and elements may have used one too. Put on one zero, their energies agreed within 0.13 meV per atom in nine of ten, but about one magnetic run in fifty ended in another state."}, "notes": ["The moments are spins alone, and a site's is that within a sphere whose radius is about 0.4 of its atom's shortest bond.", "A label such as V1 counts that element's sites, in the structure's order.", "Moments that are too large can reverse the polarisation's sign, as they do in iron.", "In our tests r²SCAN made most magnetic metals' net moments too large, a few by over half. A weak moment can be several times too large, and even a large one may not be real."], "caution": "Some of these results are doubtful; see the notes after them.", "structure": {"cell": {"a": 5.952}, "sites": [["V", "6b", 0, 0.5, 0.5], ["V", "8c", 0.25, 0.25, 0.25], ["Ru", "2a", 0, 0, 0]], "relaxed_in": "r²SCAN", "starting_structure": "a calculated one, made by putting other elements into a structure from the Materials Project or the Crystallography Open Database and relaxing it with the learned potential PET-OMat"}, "values": {"magnetic_order": "ferromagnetic", "kind_of_order_is_decided_in_this_method": false, "net_moment_μB_per_formula_unit": 1.26, "magnetisation_T": 0.14, "site_moments_μB": {"V1": 0.23, "V2": 0.09}, "spin_polarisation_at_fermi_level_percent": -17, "list_of_orders": [{"order": "parallel spins", "energy_meV_per_magnetic_atom": 0}, {"order": "no moments", "energy_meV_per_magnetic_atom": 0.7}, {"order": "spins opposed in all of the V1–V2 pairs at 2.58 Å", "energy_meV_per_magnetic_atom": 2.0}]}, "ground_state": {"method": "r²SCAN", "program": "dft", "energy_above_hull_meV_per_atom": 15}, "notes_on_the_results": {"notes": ["By their coarse meshes of k-points, the list's energies can be several meV off.", "The polarisation is averaged over about 0.1 eV, and is negative since it favours the minority spin.", "The crystal lies 15 meV per atom above another structure of this formula, one from Alexandria in space group I4/mmm.", "The magnetic order is undecided, since the lowest states are too close to rank with confidence. One of them has opposed spins and no net moment, and the values are for another. DFT often gives a metal weak moments that the real one lacks, so this one's may not be real.", "This is the lowest state found from eight collinear starts. The list's distances and energies, per magnetic atom, are from rougher runs with fewer k-points, on the structure relaxed from parallel spins. With the two compared states relaxed and with the full k-points, the best other state lies 0.4 meV per magnetic atom higher. The list leaves out further states, from +4.2 up. The atoms that count as magnetic here are 3/7 of the V."]}}